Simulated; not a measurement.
{"formula": "Na2ZnGe", "space_group": "Cmcm", "property": "Seebeck coefficient against doping and temperature", "of": {"carriers": "holes"}, "method": {"name": "Boltzmann equation at a constant relaxation time, on r²SCAN's bands with spin–orbit coupling", "program": "The DFT code and BoltzTraP2 26.3.1", "known_error": "In our tests on six undoped semimetals at 300 K, it had the wrong sign in four, and missed the measured coefficients by 9 to 177 μV/K. In later tests with the DFT code on ScAs and WSi₂, whose bands overlap by over 1 eV, it had the right signs, and missed their small coefficients by up to 7 μV/K. Our only test on a doped crystal whose bands overlap by over 0.1 eV in r²SCAN was Cu₃SbSe₄, which is really a semiconductor, and there it missed measured coefficients by up to 340 μV/K."}, "notes": ["BoltzTraP2 interpolated the bands from 437 k-points that symmetry leaves distinct, and misses further points near the edges by about 1 meV.", "Each mass is that of one parabolic band with as many holes and the same conductivity or Seebeck coefficient. Those are of the holes alone, and count the undoped crystal's own among them.", "The values without an axis are for grains of all orientations side by side.", "While one sign of carrier conducts, the coefficient depends on how the relaxation time changes with energy, and not on its length. The second set of values has scattering in proportion to the density of states, which in doped crystals missed measurements by more, nearly always falling short, and sometimes had the wrong sign. Among undoped semimetals it had the measured sign in CoSi, NbP, NbAs, TaAs and ScAs, but on r²SCAN's bands not in Fe₂VAl.", "Doping only moves the Fermi level in the static crystal's bands, which is crude at 10²¹ per cm³. Phonon drag and polarons are left out, and whether the crystal can be so doped or so heated isn't calculated."], "caution": "Some of these results are doubtful; see the notes after them.", "values": {"net_doping_per_cm3": [1e+18, 1e+19, 1e+20, 1e+21], "seebeck_coefficient_microvolt_per_K": {"300 K": [-35, -32, -1, 25], "600 K": [-48, -45, -11, 56], "900 K": [-52, -49, -21, 87]}, "seebeck_coefficient_with_scattering_by_density_of_states_microvolt_per_K": {"300 K": [14, 17, 33, 0], "600 K": [10, 12, 23, -6], "900 K": [-5, -4, 6, -5]}, "seebeck_coefficient_by_axis_microvolt_per_K": {"a": {"300 K": [27, 28, 32, 25], "600 K": [50, 50, 56, 50], "900 K": [68, 69, 75, 72]}, "b": {"300 K": [-37, -36, -10, 34], "600 K": [-30, -28, 2, 89], "900 K": [1, 3, 31, 150]}, "c": {"300 K": [-71, -69, -30, 22], "600 K": [-102, -99, -63, 51], "900 K": [-114, -112, -86, 78]}}, "conductivity_over_relaxation_time_1e18_per_ohm_m_s": {"300 K": [11, 11, 9.9, 35], "600 K": [14, 14, 13, 34], "900 K": [18, 18, 17, 33]}, "conductivity_over_relaxation_time_by_axis_1e18_per_ohm_m_s": {"a": {"300 K": [11, 11, 13, 46], "600 K": [13, 13, 15, 45], "900 K": [15, 15, 17, 42]}, "b": {"300 K": [3.7, 3.7, 3.2, 14], "600 K": [4.3, 4.3, 4.1, 15], "900 K": [5.4, 5.4, 5.4, 16]}, "c": {"300 K": [18, 18, 13, 45], "600 K": [25, 24, 20, 43], "900 K": [34, 33, 29, 42]}}, "undoped_seebeck_coefficient_microvolt_per_K": {"300 K": -35, "600 K": -48, "900 K": -52}, "undoped_seebeck_coefficient_with_scattering_by_density_of_states_microvolt_per_K": {"300 K": 14, "600 K": 10, "900 K": -5}, "undoped_seebeck_coefficient_by_axis_microvolt_per_K": {"a": {"300 K": 27, "600 K": 49, "900 K": 68}, "b": {"300 K": -37, "600 K": -30, "900 K": 0}, "c": {"300 K": -71, "600 K": -102, "900 K": -114}}, "undoped_conductivity_over_relaxation_time_1e18_per_ohm_m_s": {"300 K": 11, "600 K": 14, "900 K": 18}, "undoped_conductivity_over_relaxation_time_by_axis_1e18_per_ohm_m_s": {"a": {"300 K": 11, "600 K": 13, "900 K": 15}, "b": {"300 K": 3.7, "600 K": 4.3, "900 K": 5.4}, "c": {"300 K": 18, "600 K": 25, "900 K": 34}}, "undoped_carriers_of_each_sign_per_cm3": {"300 K": 8.3e+19, "600 K": 1.2e+20, "900 K": 1.7e+20}, "fermi_level_below_the_valence_band_top_eV": {"300 K": [0.16, 0.16, 0.2, 0.53], "600 K": [0.17, 0.18, 0.21, 0.51], "900 K": [0.18, 0.19, 0.22, 0.48]}, "conductivity_mass_in_electron_masses": {"300 K": [0.41, 0.42, 0.46, 0.8], "600 K": [0.48, 0.48, 0.52, 0.82], "900 K": [0.56, 0.56, 0.59, 0.86]}, "seebeck_mass_in_electron_masses": {"300 K": [0.4, 0.41, 0.43, 0.84], "600 K": [0.46, 0.46, 0.48, 0.95], "900 K": [0.54, 0.55, 0.57, 1.1]}, "highest_power_factor_over_relaxation_time_1e10_W_per_m_K2_s": {"300 K": 2.2, "600 K": 11, "900 K": 25}, "doping_at_that_power_factor_per_cm3": {"300 K": 1e+21, "600 K": 1e+21, "900 K": 1e+21}, "seebeck_coefficient_at_that_power_factor_microvolt_per_K": {"300 K": 25, "600 K": 56, "900 K": 87}, "overlap_of_these_bands_eV": 0.23}, "structure": {"cell": {"a": 9.146, "b": 7.387, "c": 5.43}, "sites": [["Na", "8g", 0.1743, 0.3579, 0.25], ["Zn", "4a", 0, 0, 0], ["Ge", "4c", 0, 0.7316, 0.25]], "relaxed_in": "r²SCAN", "starting_structure": "a measured one from the Crystallography Open Database"}, "ground_state": {"method": "r²SCAN", "program": "dft", "energy_above_hull_meV_per_atom": 0, "magnetic_order": "none"}, "notes_on_the_results": {"notes": ["The undoped crystal's own electrons and holes change the coefficient by 10 μV/K or more up to 10²⁰ per cm³ at 300 K, up to 10²⁰ at 600 K and up to 10²⁰ at 900 K, and the second set's often at heavier doping and lower temperature too. Those values, of which some even have their sign reversed, hang on the overlap, and on giving electrons and holes the same relaxation time. r²SCAN can close a real gap. HSE06 gives these bands no gap.", "The bands have an overlap of 0.23 eV, against an overlap of 0.23 eV without spin–orbit coupling. A narrow gap or an overlap can change much with the method, and these results with it.", "Within 0.3 eV of their top, the valence bands have maxima at the zone-boundary point k = (1, 0, 0) (one valley). Here k is in the reciprocal axes of the conventional cell. Valleys with a barrier of under 15 meV between them count as one.", "If the real crystal has a gap, even HSE06 may leave it too narrow or closed, since the structure was relaxed without one, which can move the bonds that set it.", "The undoped values hang on the overlap, and the coefficient above all on the assumption that electrons and holes have the same relaxation time. At 300 and 600 K the two sets disagree even in its sign, so the bands alone don't settle it.", "The highest power factor is sought among the dopings of 10¹⁷ to 10²¹ per cm³ that give the coefficient the carriers' own sign, and leave the Fermi level within 0.5 eV of the overlap. At 300, 600 and 900 K it is still rising at one of those limits. At 300, 600 and 900 K its coefficient is under 100 μV/K in size, so the carriers' own conduction of heat would leave a poor thermoelectric.", "The remaining notes are on the crystal's structure and ground state.", "Learned potentials relaxed some other structures of this formula and put them higher, and DFT didn't calculate them, so one may still be lower."]}, "run_times": {"this_property": ["r²SCAN+SOC single point with band energies, 4 runs (8 atoms, 288 k-points): from 13 s (bands at 45 k-points) to 32 s (bands at 253 k-points) on 16 vCPUs (AMD EPYC), summing to 81 s.", "BoltzTraP2, band interpolation and Boltzmann transport (8 atoms, 7 bands, 437 irreducible k-points): 13 s on 4 vCPUs (Intel Xeon).", "BoltzTraP2, band interpolation and search for valleys (8 atoms, 7 bands, 437 irreducible k-points): 10 s on 4 vCPUs (Intel Xeon).", "Together these used 23 vCPU-minutes."]}}